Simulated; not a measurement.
{"formula": "Bi3BS6", "space_group": "Cmc2_1", "property": "relaxed structure and formation energy", "method": {"name": "r²SCAN", "program": "dft", "known_error": "On compounds other than oxides and halides in our tests, it missed measured formation enthalpies by 0.06 eV per atom and volumes by 1.6% on average. Its competing phases and elements may have used one too. Put on one zero, their energies agreed within 0.13 meV per atom in nine of ten, but about one magnetic run in fifty ended in another state."}, "notes": ["A learned potential took the relaxation's first steps, and DFT finished it. No distortion of lower symmetry was looked for, except any that an order of spins or orbitals brings, so the crystal may be unstable against one.", "The values with spin–orbit coupling rest on a further run, with no atom moved. All the others leave it out. In our tests on four compounds of Pb, formation energies lay 0.12 eV per atom below measured enthalpies on average without the coupling, and 0.03 below with it.", "The hull is built from a list of measured and predicted phases of these elements, in the same method. Most of those were relaxed by a learned potential and then loosely by DFT, which in a few left the potential's cell as it was.", "Without spin–orbit coupling, which lowers free atoms of Tl, Pb, Bi and Po, the cohesive energy is too high.", "A label such as Bi1 counts that element's sites, in the structure's order.", "Our list of phases has no other structure of this formula, so none was compared.", "Without spin–orbit coupling, the gap in r²SCAN of a compound of Pb, Bi or Po can be far wider than the real one, as it is in PbTe and Bi₂Te₃.", "With spin–orbit coupling a gap in r²SCAN is usually too narrow, so it needn't be nearer the real one than the gap without."], "values": {"formation_energy_eV_per_atom": -0.372, "energy_above_hull_meV_per_atom": 73, "cohesive_energy_eV_per_atom": 3.45, "band_gap_eV": 1.58, "gap_is_direct": false, "least_direct_gap_eV": 1.62, "density_g_per_cm3": 5.91, "volume_Å3_per_atom": 23.34, "magnetic_order": "none", "formation_energy_with_spin_orbit_eV_per_atom": -0.27, "band_gap_with_spin_orbit_eV": 1.15, "least_direct_gap_with_spin_orbit_eV": 1.19, "dimensions_of_bonding": 3, "is_polar": true, "nearest_neighbours_Å": {"B–S": 1.92, "Bi–S": 2.68}, "neighbours": {"Bi1 and Bi2": "7 S at 2.68 to 3.24 Å", "B": "4 S (1 at 1.92, 1 at 1.94 and 2 at 1.97 Å)", "S1 and S3": "1 B at 1.92 to 1.97 Å and 3 Bi at 2.86 to 3.24 Å", "S2": "1 B at 1.94 Å and 4 Bi (2 at 2.99 and 2 at 3.18 Å)", "S4": "4 Bi (1 at 2.68, 2 at 2.79 and 1 at 2.83 Å)"}, "shortest_distances_of_other_pairs_Å": {"Bi–B": 3.61, "Bi–Bi": 3.98}, "lowest_mixture_of_other_formulas": [{"formula": "Bi2S3", "space_group": "Pnma", "share_of_atoms": 0.75, "formation_energy_eV_per_atom": -0.427, "structure_is_from": "the Materials Project"}, {"formula": "B2S3", "space_group": "Cm", "share_of_atoms": 0.25, "formation_energy_eV_per_atom": -0.5, "structure_is_from": "our own calculations"}], "energy_above_that_mixture_meV_per_atom": 73}, "structure": {"cell": {"a": 10.808, "b": 13.447, "c": 6.423}, "sites": [["Bi", "4a", 0, 0.1059, 0], ["Bi", "8b", 0.1842, 0.3932, 0.0679], ["B", "4a", 0, 0.3053, 0.6242], ["S", "4a", 0, 0.2889, 0.3272], ["S", "4a", 0, 0.44, 0.734], ["S", "8b", 0.1474, 0.2451, 0.7522], ["S", "8b", 0.16, 0.0232, 0.2939]], "relaxed_in": "r²SCAN", "before_relaxation": {"source": "a calculated one from the Alexandria database", "space_group": "Cmc2_1", "cell": {"a": 10.885, "b": 13.558, "c": 6.436}, "sites": [["Bi", "4a", 0, 0.1072, 0], ["Bi", "8b", 0.1836, 0.393, 0.0656], ["B", "4a", 0, 0.3054, 0.6234], ["S", "4a", 0, 0.2902, 0.3259], ["S", "4a", 0, 0.4393, 0.7339], ["S", "8b", 0.1461, 0.2454, 0.7509], ["S", "8b", 0.1601, 0.0216, 0.2923]]}}, "notes_on_the_results": {"notes": ["Through its 7 S, Bi1 shares edges with 8 Bi and 1 B, and corners with 2 Bi and 1 B. Through its 7 S, Bi2 shares a face with 1 Bi, edges with 5 Bi and 1 B, and corners with 5 Bi and 3 B. Through its 4 S, B shares edges with 3 Bi, and corners with 7 Bi.", "The formation energy is relative to rhombohedral Bi, α-rhombohedral B and orthorhombic S₈.", "No moments survive from a start with parallel spins.", "The band gap is indirect, from the zone-boundary point k = (0, 1, 0) to a point near k = (0, 0, 0.47). The least direct gap lies at the zone-boundary point k = (0, 1, 0). Here k is in the reciprocal axes of the conventional cell."]}, "run_times": {"relaxation_and_ground_state": ["The learned potential PET-MAD, first guess at the structure, which DFT may not use (20 atoms): 11 s on 4 vCPUs (AMD EPYC).", "r²SCAN single point, 3 runs (20 atoms): from 16 s (3×3×3 k-mesh) to 37 s (90 k-points) on 4 vCPUs (AMD EPYC), summing to 82 s.", "r²SCAN relaxation (20 atoms, 24 k-points, 9 steps): 23 s on 16 vCPUs (AMD EPYC).", "r²SCAN single point with band energies, 2 runs (20 atoms, 24 k-points): 11 s (bands at 20 k-points) and 17 s (bands at 50 k-points) on 16 vCPUs (AMD EPYC).", "r²SCAN+SOC single point with band energies, 2 runs (20 atoms, 3×3×3 k-mesh): 25 s (bands at 10 k-points) and 35 s (with a search for the band edges over many further k-points) on 16 vCPUs (AMD EPYC).", "Together these used 36 vCPU-minutes."]}}